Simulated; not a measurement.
{"formula": "Bi2Te3", "space_group": "R-3m", "property": "a dopant's or impurity's charge states, levels and formation energy", "of": {"defect": "interstitial Ru"}, "series": ["Guests between the atoms in Bi2Te3 (R-3m)", "Ru between the atoms in different crystals"], "results": {"r²SCAN+rVV10": {"method": {"name": "r²SCAN+rVV10 supercell at one k-point, searched from several starting structures in PBEsol, corrected for its size, and set against HSE06's band edges, with the energies of the states that are stable or nearly so from a larger supercell of 95 atoms at four k-points", "program": "VASP 6.6.1 for the supercells and the alignment of the band edges, and our DFT code for the host's permittivities, gap in HSE06 and competing phases, with our own scripts for the search, the relaxations and the size correction", "known_error": "As it's run here, against 10 measured levels of interstitials (all in Si or Ge), this method was 0.08 eV off on average, or 7% of the gap (18% at worst), where guessing mid-gap is 27% off. Any that it didn't find in the gap (2) count as at its edge. That passed our mark. As it's run here, against 33 measured levels of 4d and 5d metals on a site (21 in Si or Ge), this method was 0.18 eV off on average, or 14% of the gap (35% at worst), and mostly too high, where guessing mid-gap is 26% off. Any that it didn't find in the gap (5) count as at its edge. That passed our mark. For impurities of all sorts it missed our pass mark in Ge, since it lacked over a fifth of the levels and it often mistook the change from one guest to another: 29 levels were 24% of the gap off on average, and mostly too high. The tests of the method as it's run here weren't blind: the calculation, and our rules for which values count, were refined after results on those cases had been seen, though nothing was fitted to them. Formation energies were checked only for 8 interstitial 3d metals in Si, and were 0.43 eV (16%) from measured ones on average, and mostly too low.", "formation_energies": "They are VASP's, all lowered by 0.02 eV, which is our DFT code's difference from it on single points at a charge of +2, each with its own elements. That is because VASP's PAW files here are lighter."}, "values": {"host_band_gap_in_HSE06_eV": 0.84, "stable_charges": [3, 2, 1, 0, -2], "transition_levels": [{"charges": "+3/+2", "above_valence_band_eV": 0.0, "below_conduction_band_eV": 0.84}, {"charges": "+2/+1", "above_valence_band_eV": 0.55, "below_conduction_band_eV": 0.3}, {"charges": "+1/0", "above_valence_band_eV": 0.69, "below_conduction_band_eV": 0.15}, {"charges": "0/-2", "above_valence_band_eV": 0.74, "below_conduction_band_eV": 0.1}], "formation_energy_with_fermi_level_at_valence_band_top_eV": {"+3": 1.12, "+2": 1.13, "+1": 1.67, "0": 2.37, "-1": 3.21, "-2": 3.85}, "formation_energy_with_fermi_level_in_mid_gap_eV": 1.97, "growth_for_these_energies": {"favours_the_defect": "most", "chemical_potentials_from_elements_at_0_K_eV": {"Ru": -0.34}, "in_equilibrium_with": ["solid Bi₈Te₇ from the Materials Project", "solid RuTe₂ from the Materials Project"]}, "unpaired_electrons": {"+3": 1, "+2": 0, "+1": 1, "0": 2, "-2": 0}, "capture_of_a_carrier": {"check_of_the_relaxation_energy": {"method": "r²SCAN+rVV10 in VASP, on its own structures, corrected for each cell's size", "in_the_first_supercell_at_one_k_point_eV": 0.08, "in_95_atoms_with_four_k_points_eV": 0.11}, "charge_before": 1, "captures": "hole", "zero_phonon_line_eV": 0.54, "relaxation_energy_eV": 0.08, "mean_phonon_energy_meV": null, "huang_rhys_factor": null, "classical_barrier_to_nonradiative_capture_eV": null, "emission_peak_if_radiative_eV": 0.46, "emission_width_at_300_K_eV": 0.15}}, "bader_charges": {"method": "Bader's partition of r²SCAN+rVV10's density in our DFT code, on VASP's structures and spins, in units of e. They are usually much smaller than formal charges.", "by_the_cell's_charge": {"+3": {"guest": 0.2, "nearest_neighbours": [{"element": "Te", "count": 6, "mean_charge": -0.33, "in_the_perfect_crystal": -0.42}]}, "+2": {"guest": 0.07, "nearest_neighbours": [{"element": "Bi", "count": 1, "mean_charge": 0.74, "in_the_perfect_crystal": 0.75}, {"element": "Te", "count": 6, "mean_charge": -0.35, "in_the_perfect_crystal": -0.42}]}, "+1": {"guest": 0.02, "nearest_neighbours": [{"element": "Bi", "count": 1, "mean_charge": 0.71, "in_the_perfect_crystal": 0.75}, {"element": "Te", "count": 6, "mean_charge": -0.36, "in_the_perfect_crystal": -0.42}]}, "0": {"guest": -0.03, "nearest_neighbours": [{"element": "Bi", "count": 2, "mean_charge": 0.7, "in_the_perfect_crystal": 0.75}, {"element": "Te", "count": 6, "mean_charge": -0.37, "in_the_perfect_crystal": -0.42}]}, "−2": {"guest": -0.36, "nearest_neighbours": [{"element": "Bi", "count": 3, "mean_charge": 0.58, "in_the_perfect_crystal": 0.75}, {"element": "Te", "count": 4, "mean_charge": -0.34, "in_the_perfect_crystal": -0.42}]}}}, "second_code": {"method": "Our DFT code repeated the stable states in r²SCAN+rVV10 as single points on VASP's structures and spins, with its own PAW files and its own energies of the elements. It then searched each for a lower electronic state, with the spin free and the atoms held. The structures, the band edges, any change in a larger supercell and any hydrogen-like estimate are taken from the first calculation, so those aren't checked.", "levels_above_valence_band": {"(+3/+2)": {"VASP_eV": 0.0, "dft_eV": 0.02, "difference_as_percent_of_the_gap": 1.8}, "(+2/+1)": {"VASP_eV": 0.55, "dft_eV": 0.54, "difference_as_percent_of_the_gap": -0.6}, "(+1/0)": {"VASP_eV": 0.69, "dft_eV": 0.69, "difference_as_percent_of_the_gap": -0.2}, "(0/−2)": {"VASP_eV": 0.74, "dft_eV": 0.75, "difference_as_percent_of_the_gap": 1.2}}, "formation_energy_from_the_elements_in_mid_gap": {"VASP_eV": 1.65, "dft_eV": 1.63, "difference_as_percent": -1.2}, "search_by_charge": {"+3": "It found no state more than 0.05 eV lower.", "+2": "It found no state more than 0.05 eV lower.", "+1": "It found no state more than 0.05 eV lower.", "0": "It found no state more than 0.05 eV lower.", "−2": "It found no state more than 0.05 eV lower."}}, "g0w0": {"method": "Our DFT code ran G₀W₀ from r²SCAN, without spin–orbit coupling, on the host's own cell, with a k-mesh of 7×7×3, and on the defect's closed shells, with the supercell's 50 sites and one k-point. A closed shell's quasiparticle gives the level with the atoms held, and our own code corrects that for the cell's size, taking its charge as a point. VASP's energy of the relaxation that follows is added where an electron leaves, and subtracted where one arrives. A level that takes several electrons at once is the mean of its steps. These levels weren't converged in the cell's size or checked against measurements, and a d or f level can depend strongly on the functional from which G₀W₀ starts.", "host's_gap_eV": 0.81, "levels": {"(+2/+1)": {"r²SCAN+rVV10's_level_as_percent_of_HSE06's_gap": 65, "G₀W₀'s_level_above_its_valence_band_eV": 0.61, "as_percent_of_its_gap": 75, "steps": [{"from_charge": 2, "to_charge": 1, "G₀W₀'s_level_with_the_atoms_held_eV": 0.73, "r²SCAN+rVV10's_relaxation_energy_eV": 0.09, "change_in_a_larger_supercell_eV": -0.04}]}}}}, "HSE06": {"method": {"name": "HSE06 supercell at one k-point, with the atoms relaxed from where r²SCAN+rVV10 left them after a search in PBEsol, and also from where the other hybrid did, and corrected for its size, with r²SCAN+rVV10's changes of energy in a larger supercell of 95 atoms at four k-points", "program": "Our DFT code, after the semilocal runs in VASP 6.6.1, with our own scripts for the search, the relaxations and the size correction", "known_error": "As it's run here, against 9 measured levels of interstitials (all in Si or Ge), this method was 0.13 eV off on average, or 12% of the gap (28% at worst), where guessing mid-gap is 26% off. Any that it didn't find in the gap (2) count as at its edge. That missed our pass mark, since it lacked over a fifth of the levels. It gave no value for 1 more. As it's run here, against 33 measured levels of 4d and 5d metals on a site (21 in Si or Ge), this method was 0.12 eV off on average, or 10% of the gap (32% at worst), and mostly too high, where guessing mid-gap is 26% off. Any that it didn't find in the gap (6) count as at its edge. That passed our mark. For impurities of all sorts it missed our pass mark in Ge, since it lacked over a fifth of the levels and it often mistook the change from one guest to another: 30 levels were 24% of the gap off on average, and mostly too high. The tests of the method as it's run here weren't blind: the calculation, and our rules for which values count, were refined after results on those cases had been seen, though nothing was fitted to them."}, "values": {"host_band_gap_eV": 0.86, "stable_charges": [2, 1, 0, -2], "transition_levels": [{"charges": "+2/+1", "above_valence_band_eV": 0.6, "below_conduction_band_eV": 0.27}, {"charges": "+1/0", "above_valence_band_eV": 0.73, "below_conduction_band_eV": 0.13}, {"charges": "0/-2", "above_valence_band_eV": 0.81, "below_conduction_band_eV": 0.06}], "capture_of_a_carrier": {"check_of_the_relaxation_energy": {"method": "r²SCAN+rVV10 in VASP, on its own structures, corrected for each cell's size", "in_the_first_supercell_at_one_k_point_eV": 0.08, "in_95_atoms_with_four_k_points_eV": 0.11}, "charge_before": 1, "captures": "hole", "zero_phonon_line_eV": 0.6, "relaxation_energy_eV": 0.14, "mean_phonon_energy_meV": 12, "huang_rhys_factor": 11.3, "classical_barrier_to_nonradiative_capture_eV": 0.38, "emission_peak_if_radiative_eV": 0.46, "emission_width_at_300_K_eV": 0.2}}}, "DD-RSH-CAM": {"method": {"name": "DD-RSH-CAM supercell at one k-point, with the atoms relaxed from where r²SCAN+rVV10 left them after a search in PBEsol, and corrected for its size, with r²SCAN+rVV10's changes of energy in a larger supercell of 95 atoms at four k-points", "program": "Our DFT code, after the semilocal runs in VASP 6.6.1, with our own scripts for the search, the relaxations and the size correction", "known_error": "As it's run here, against 9 measured levels of interstitials (all in Si or Ge), this method was 0.23 eV off on average, or 20% of the gap (54% at worst), and mostly too high, where guessing mid-gap is 26% off. Any that it didn't find in the gap (2) count as at its edge. That missed our pass mark, since it lacked over a fifth of the levels. It gave no value for 1 more. As it's run here, against 31 measured levels of 4d and 5d metals on a site (21 in Si or Ge), this method was 0.17 eV off on average, or 13% of the gap (32% at worst), and mostly too high, where guessing mid-gap is 25% off. Any that it didn't find in the gap (6) count as at its edge. That passed our mark. It gave no value for 2 more. For impurities of all sorts it missed our pass mark in Ge, since it lacked over a fifth of the levels and it often mistook the change from one guest to another: 30 levels were 23% of the gap off on average, and mostly too high. The tests of the method as it's run here weren't blind: the calculation, and our rules for which values count, were refined after results on those cases had been seen, though nothing was fitted to them."}, "values": {"host_band_gap_eV": 0.7, "stable_charges": [2, 1, 0], "transition_levels": [{"charges": "+2/+1", "above_valence_band_eV": 0.29, "below_conduction_band_eV": 0.41}, {"charges": "+1/0", "above_valence_band_eV": 0.61, "below_conduction_band_eV": 0.08}]}}}, "agreement": "The functionals r²SCAN+rVV10, HSE06 and DD-RSH-CAM agree that this defect can turn positive (a donor level), but not on whether it can also turn negative (an acceptor level): in r²SCAN+rVV10 it is stable at a charge of +3, +2, +1, 0 and −2; in HSE06 at +2, +1, 0 and −2; in DD-RSH-CAM at +2, +1 and 0. A level counts here however deep it is, and needn't dope the crystal. Of the levels that can be compared, (+2/+1) differs most: r²SCAN+rVV10, HSE06 and DD-RSH-CAM put it 65%, 70% and 41% of the way up their gaps, and differ by 29% of the gap. These results aren't independent: the hybrids start from r²SCAN+rVV10's structures and spins, or from each other's, and try no other charge, and r²SCAN+rVV10 takes HSE06's band edges. At a charge of +1 their spins differ, with a net moment of 1 μB in r²SCAN+rVV10, 1 μB in HSE06 and 3 μB in DD-RSH-CAM.", "formation_energy_from_the_elements_in_mid_gap": {"about": "The guest comes from its element at 0 K, and any atom that it replaces returns to its own, so no compound limits their chemical potentials. The Fermi level is in the middle of HSE06's gap, and each method has its own lowest charge there. The elements have r²SCAN's structures and magnetic orders in each method, but for weak moments and moves worth under 0.05 eV, and any change that r²SCAN found in a larger supercell is added in each. Unless it's noted otherwise, the r²SCAN and rev-vdW-DF2 values are VASP's, shifted by our DFT code's difference from it on single points in r²SCAN. The HSE06 value comes from the same code and supercells as its levels, with no dispersion forces. The rev-vdW-DF2 value comes from single points in VASP on r²SCAN's structures and spins, at each charge within 0.5 eV of the lowest in r²SCAN. HSE06's and rev-vdW-DF2's formation energies haven't been checked against measurements. HSE06's value rests on elemental Ru, and a hybrid is poorly suited to a metal with partly filled d bands.", "r²SCAN+rVV10": {"program": "VASP, shifted towards our DFT code", "charge": 2, "energy_eV": 1.63}, "HSE06": {"program": "our DFT code", "charge": 2, "energy_eV": 1.1, "by_charge_with_fermi_level_at_valence_band_top_eV": {"+2": 0.23, "+1": 0.83, "0": 1.57, "−2": 3.18}}, "rev-vdW-DF2": {"program": "VASP, shifted towards our DFT code", "charge": 2, "energy_eV": 1.65}, "agreement": {"on_the_sign": "they agree", "spread_eV": 0.55, "spread_as_percent_of_the_mean_size": 38}}, "explaining_quantities": {"about": "These are for the first supercell, and the charges that came out stable, except those whose energy is only an estimate. Each functional relaxes from the last one's structure, and stops once it's predicted to gain under 8 meV more (16 in r²SCAN, after its first step), so distances may be a few hundredths of an Å off its own minimum, or still the last one's. One k-point can split bonds that should be equal, by as much as 6% for a soft centre in a narrow gap, and so a splitting of that size doesn't show a real distortion. A guest's move off its site may be false too. Orbitals are Kohn–Sham ones at the supercell's one k-point, which misses the band edges, and count from that functional's own valence-band top with no correction for the cell's charge, so they aren't transition levels. The nearest atoms needn't all be bonded.", "host_band_edges_on_r²SCAN+rVV10's_structure_with_the_mean_potentials_aligned": {"r²SCAN+rVV10": {"valence_band_top_eV": 0.0, "conduction_band_bottom_eV": 0.66}, "HSE06": {"valence_band_top_eV": -0.18, "conduction_band_bottom_eV": 0.66}}, "host_static_permittivity_in_r²SCAN_principal_values": [23.5, 102.9, 102.9], "r²SCAN+rVV10": {"moments_and_shares": "within VASP's atomic spheres", "by_charge": {"+3": {"nearest_atoms_Å": {"Te": [2.73, 2.74, 2.76, 2.76, 2.77, 2.78]}, "largest_move_of_a_host_atom_Å": 0.28, "the_cell's_moment_μB": 1, "moment_on_the_guest_μB": 0.72, "highest_filled_orbital": {"eV": -0.32, "percent_on_the_guest": 4}, "lowest_empty_orbital": {"eV": 0.08, "percent_on_the_guest": 65}}, "+2": {"nearest_atoms_Å": {"Te": [2.73, 2.74, 2.77, 2.8, 2.81, 2.81], "Bi": [2.98]}, "largest_move_of_a_host_atom_Å": 0.22, "the_cell's_moment_μB": 0, "highest_filled_orbital": {"eV": -0.26, "percent_on_the_guest": 22}, "lowest_empty_orbital": {"eV": 0.54, "percent_on_the_guest": 34}}, "+1": {"nearest_atoms_Å": {"Te": [2.74, 2.75, 2.77, 2.8, 2.82, 2.87], "Bi": [2.92]}, "largest_move_of_a_host_atom_Å": 0.23, "the_cell's_moment_μB": 1, "moment_on_the_guest_μB": 0.53, "highest_filled_orbital": {"eV": 0.37, "percent_on_the_guest": 36}, "lowest_empty_orbital": {"eV": 0.56, "percent_on_the_guest": 34}}, "0": {"nearest_atoms_Å": {"Te": [2.79, 2.8, 2.8, 2.81, 2.81, 2.83], "Bi": [3.11, 3.16]}, "largest_move_of_a_host_atom_Å": 0.16, "the_cell's_moment_μB": 2, "moment_on_the_guest_μB": 1.02, "highest_filled_orbital": {"eV": 0.37, "percent_on_the_guest": 34}, "lowest_empty_orbital": {"eV": 0.82, "percent_on_the_guest": 29}}, "-2": {"nearest_atoms_Å": {"Te": [2.65, 2.66, 2.66, 2.7], "Bi": [2.81, 2.9, 2.93]}, "largest_move_of_a_host_atom_Å": 0.34, "the_cell's_moment_μB": 0, "highest_filled_orbital": {"eV": 0.34, "percent_on_the_guest": 48}, "lowest_empty_orbital": {"eV": 1.13, "percent_on_the_guest": 4}}}}, "HSE06": {"moments_and_shares": "Hirshfeld's and Voronoi's, in our DFT code", "by_charge": {"+2": {"nearest_atoms_Å": {"Te": [2.73, 2.73, 2.76, 2.79, 2.8, 2.8], "Bi": [3.0]}, "largest_move_of_a_host_atom_Å": 0.23, "the_cell's_moment_μB": 0, "highest_filled_orbital": {"eV": -0.25, "percent_on_the_guest": 5}, "lowest_empty_orbital": {"eV": 0.92, "percent_on_the_guest": 21}}, "+1": {"nearest_atoms_Å": {"Te": [2.75, 2.76, 2.76, 2.8, 2.83, 2.89], "Bi": [2.91]}, "largest_move_of_a_host_atom_Å": 0.24, "the_cell's_moment_μB": 1, "moment_on_the_guest_μB": 0.57, "highest_filled_orbital": {"eV": 0.38, "percent_on_the_guest": 24}, "lowest_empty_orbital": {"eV": 0.95, "percent_on_the_guest": 21}}, "0": {"nearest_atoms_Å": {"Te": [2.81, 2.81, 2.82, 2.82, 2.83, 2.85], "Bi": [3.09, 3.14]}, "largest_move_of_a_host_atom_Å": 0.16, "the_cell's_moment_μB": 2, "moment_on_the_guest_μB": 1.13, "highest_filled_orbital": {"eV": 0.41, "percent_on_the_guest": 23}, "lowest_empty_orbital": {"eV": 1.23, "percent_on_the_guest": 13}}, "-2": {"nearest_atoms_Å": {"Te": [2.66, 2.66, 2.66, 2.7], "Bi": [2.75, 2.83, 2.87]}, "largest_move_of_a_host_atom_Å": 0.38, "the_cell's_moment_μB": 0, "highest_filled_orbital": {"eV": 0.29, "percent_on_the_guest": 27}, "lowest_empty_orbital": {"eV": 1.41, "percent_on_the_guest": 3}}}}, "DD-RSH-CAM": {"moments_and_shares": "Hirshfeld's and Voronoi's, in our DFT code", "by_charge": {"+2": {"nearest_atoms_Å": {"Te": [2.73, 2.74, 2.77, 2.79, 2.8, 2.8], "Bi": [3.01]}, "largest_move_of_a_host_atom_Å": 0.22, "the_cell's_moment_μB": 0, "highest_filled_orbital": {"eV": -0.31, "percent_on_the_guest": 3}, "lowest_empty_orbital": {"eV": 0.77, "percent_on_the_guest": 20}}, "+1": {"nearest_atoms_Å": {"Te": [2.84, 2.84, 2.87, 2.87, 2.89, 2.89], "Bi": [3.37, 3.37]}, "largest_move_of_a_host_atom_Å": 0.2, "the_cell's_moment_μB": 3, "moment_on_the_guest_μB": 2.19, "highest_filled_orbital": {"eV": -0.09, "percent_on_the_guest": 14}, "lowest_empty_orbital": {"eV": 1.08, "percent_on_the_guest": 12}}, "0": {"nearest_atoms_Å": {"Te": [2.83, 2.84, 2.86, 2.86, 2.88, 2.89], "Bi": [3.04, 3.1]}, "largest_move_of_a_host_atom_Å": 0.12, "the_cell's_moment_μB": 2, "moment_on_the_guest_μB": 1.43, "highest_filled_orbital": {"eV": 0.11, "percent_on_the_guest": 21}, "lowest_empty_orbital": {"eV": 1.12, "percent_on_the_guest": 9}}}}}, "structure": {"host": {"relaxed_in": "r²SCAN+rVV10", "relaxed_by": "our DFT code", "cell": {"a": 4.395, "c": 31.38}, "sites": [["Bi", "6c", 0, 0, 0.3984], ["Te", "3a", 0, 0, 0], ["Te", "6c", 0, 0, 0.2137]], "starting_structure": "a measured one from the Crystallography Open Database"}, "defect_in_r²SCAN+rVV10": {"supercell_vectors_Å": [[-10.987, 3.806, 0.0], [-2.197, 6.344, -10.46], [-2.197, -8.881, -10.46]], "the_16_nearest_atoms_from_the_guest_by_charge_Å": {"+3": [["Te", 0.01, -2.3, 1.48], ["Te", -0.02, 2.31, -1.48], ["Te", -2.0, 1.23, 1.46], ["Te", 1.99, -1.22, -1.47], ["Te", -2.09, -1.17, -1.41], ["Te", 2.09, 1.18, 1.41], ["Bi", 0.04, 0.07, 3.44], ["Bi", -0.04, -0.05, -3.44], ["Te", -4.41, -2.49, 1.34], ["Te", 4.41, 2.5, -1.34], ["Te", 4.46, -2.5, 1.4], ["Te", -0.01, -5.12, -1.39], ["Te", -4.46, 2.51, -1.4], ["Te", 0.01, 5.13, 1.38], ["Bi", -4.38, -0.06, 3.09], ["Bi", 4.38, 0.07, -3.09]], "+2": [["Te", 0.05, -2.47, 1.16], ["Te", -2.08, 1.33, 1.2], ["Te", 2.16, 1.25, 1.2], ["Te", -2.03, -1.2, -1.5], ["Te", 2.0, -1.21, -1.56], ["Te", -0.02, 2.31, -1.6], ["Bi", 0.01, 0.02, 2.98], ["Bi", -0.02, -0.03, -3.52], ["Te", -4.36, -2.47, 1.2], ["Bi", -4.34, -0.02, 2.94], ["Te", 4.46, -2.49, 1.24], ["Te", 0.04, 5.13, 1.26], ["Bi", -2.23, -3.78, 2.97], ["Te", 4.43, 2.5, -1.55], ["Bi", 2.27, -3.75, 3.05], ["Te", -4.45, 2.53, -1.57]], "+1": [["Te", 0.05, -2.49, 1.15], ["Te", -2.1, 1.36, 1.15], ["Te", 2.17, 1.27, 1.16], ["Te", -2.03, -1.19, -1.52], ["Te", 2.01, -1.19, -1.58], ["Te", -0.01, 2.36, -1.63], ["Bi", 0.0, 0.02, 2.92], ["Bi", -0.01, -0.01, -3.53], ["Te", -4.35, -2.44, 1.19], ["Te", 4.45, -2.47, 1.22], ["Bi", -4.33, 0.02, 2.93], ["Bi", -2.21, -3.77, 2.95], ["Bi", 2.24, -3.74, 3.0], ["Te", 0.04, 5.15, 1.22], ["Te", 4.41, 2.51, -1.6], ["Bi", 4.42, -0.04, 2.99]], "0": [["Te", 0.03, -2.44, 1.36], ["Te", -0.05, 2.46, -1.33], ["Te", 2.12, 1.27, 1.33], ["Te", 2.11, -1.28, -1.34], ["Te", -2.14, -1.27, -1.3], ["Te", -2.12, 1.28, 1.38], ["Bi", -0.01, -0.02, -3.11], ["Bi", 0.0, 0.03, 3.16], ["Te", 4.37, 2.49, -1.39], ["Te", -4.39, -2.48, 1.43], ["Te", 4.43, -2.48, 1.44], ["Te", -4.44, 2.49, -1.41], ["Te", -0.03, -5.13, -1.41], ["Te", 0.0, 5.14, 1.44], ["Bi", 2.2, 3.79, -3.15], ["Bi", 4.38, 0.0, -3.15]], "-2": [["Te", 2.29, 1.35, 0.04], ["Te", -0.08, 0.11, 2.66], ["Te", -0.1, -2.66, 0.12], ["Te", -2.34, 1.35, 0.0], ["Bi", 1.92, -1.07, -1.75], ["Bi", -2.03, -1.09, -1.76], ["Bi", -0.05, 2.35, -1.74], ["Te", -0.09, 0.07, -4.1], ["Te", 4.29, -2.48, -0.18], ["Bi", 2.15, -1.2, 4.38], ["Te", 2.18, -3.7, 2.65], ["Te", -0.05, 5.07, -0.17], ["Te", -4.45, -2.48, -0.19], ["Te", -2.28, -3.7, 2.66], ["Te", 4.4, 0.1, 2.72], ["Te", -4.43, 0.1, 2.68]]}}}, "notes": {"on all the methods": ["Charges from +4 to −2 were calculated, in a supercell of 50 atoms whose images lie 11.6 Å apart. There, at one mean-value k-point, away from Γ, VASP relaxed 201 defect structures with PBEsol, and then, with r²SCAN+rVV10, the best at each charge that the defect held. A relaxation stops, often at its first step in the second functional, once it is predicted to gain under 4 meV more in the first or 8 meV in the second (16 after its first step), and that gain is counted. One that runs out of steps may have up to 50 meV left. The size correction (after Kumagai and Oba) uses a static permittivity of 23 to 103 by axis. Of the structures in PBEsol, 144 began from random places, at charges of +3, +2, +1, 0, −1 and −2. An earlier best structure at each such charge was also relaxed further in PBEsol, towards a tolerance of 0.2 meV. Where PBEsol left other forms near the best there, the lowest few were relaxed in r²SCAN+rVV10 too. Last, twelve in PBEsol began from the best structure of a nearby charge. That stage found no clearly lower state that is counted. Since the first supercell's size can decide between close structures, four more of them, at charges of +3, +2, 0 and −2, were relaxed in r²SCAN+rVV10 in a larger one too. No clearly lower state came of that.", "Only its likeliest places and some random ones were calculated, so a lower one may have been missed.", "A guest that takes a host atom's site, and leaves that atom between the others, can count as this defect too, but the search often misses such forms. The values aren't compared with those of the two as separate defects, which may cost less.", "Only the nearest neighbours are listed, so longer bonds may be left out.", "Every value leaves out spin–orbit coupling, which in r²SCAN+rVV10 narrows the host's gap by 0.60 eV (88%).", "The host was relaxed with its symmetry kept. On a coarser k-mesh that both codes took, VASP's gap with the supercell's PAW files differs from our DFT code's in HSE06 by −0.060 eV (−7.1%), and in DD-RSH-CAM by −0.023 eV (−3.4%). The conduction-band bottom is set by our DFT code's gap, so depths below it from VASP's cells would change by as much against VASP's own.", "DD-RSH-CAM's share of exact exchange comes from the electronic permittivity in r²SCAN, and wasn't made self-consistent. Fitted to the screening in the random-phase approximation on r²SCAN's bands, its inverse range is 1.16 Å⁻¹.", "Spin–orbit coupling closes the host's gap in r²SCAN, or nearly does, and may invert its bands, so that gap's change may understate how far the edges move.", "The search can still miss a lower structure. In 91 settled defects of a random sample, twelve further random starting structures at each charge that they held lowered the least energy at some Fermi level by over 0.1 eV in 11, in r²SCAN's first supercell. The median of those falls was 0.4 eV (17% of the gap), and the largest 1.9 eV. Counting unstable charges too, 27 of 424 states fell by over 0.1 eV. This record's search had one more round than was tested there, and how often that still misses a structure wasn't measured.", "To scale any error here, 0.1 eV is 12% of this crystal's gap in HSE06. The tests and other runs of ours that the methods' notes cite mostly used earlier builds of the programs."], "on r²SCAN+rVV10": ["Aligned by the mean electrostatic potential, HSE06's valence-band top lies 0.18 eV below r²SCAN+rVV10's, and its conduction-band bottom level with r²SCAN+rVV10's, whose gap is 0.66 eV with the supercell's settings. Unless it is said below, a deep level stays put while those edges move, so its depth changes by that edge's shift.", "With r²SCAN+rVV10, VASP also relaxed the states that are stable or nearly so in a larger supercell, of 95 atoms whose images lie 15.2 Å apart, and corrected them likewise. That changed their energies by +0.04 eV at +3, −0.02 eV at +2, −0.05 eV at +1, −0.01 eV at 0, +0.04 eV at −1 and −0.03 eV at −2. In that cell they and the perfect crystal were last relaxed with four k-points in place of one, which by itself changed their energies by up to 0.15 eV. The results include those changes, while the structures and the relaxation that follows a capture are the first cell's. Any other charge takes the change of the nearest one that was repeated. Counting from the valence-band top, the first cell alone gave (+3/+2) at 0.06 eV; (+2/+1) at 0.58 eV; (+1/0) at 0.65 eV; (0/−2) at 0.75 eV.", "The level (0/−2) takes more than one electron at once (negative U), and there the charge −1 lies 0.10 eV higher.", "At a charge of +2, it has 6 Te at 2.73 to 2.81 Å and 1 Bi at 2.98 Å. At a charge of +1, with one unpaired electron and 56% of the atoms' spin on one Ru, it has 6 Te at 2.74 to 2.87 Å and 1 Bi at 2.92 Å. At a charge of +3, with one unpaired electron and 74% of the atoms' spin on one Ru, it has 6 Te at 2.73 to 2.78 Å. At a charge of 0, with two unpaired electrons and 58% of the atoms' spin on one Ru, it has 6 Te at 2.79 to 2.83 Å and 2 Bi at 3.11 to 3.16 Å. At a charge of −2, it has 4 Te at 2.65 to 2.70 Å and 3 Bi at 2.81 to 2.93 Å.", "From its element at 0 K, whatever else that would form, it costs 0.34 eV less.", "At a charge of +1 the defect can capture a hole from the valence-band top, which frees 0.54 eV. The atoms then move, by 2.2 amu^½ Å in mass-weighted distance, and give 0.08 eV to phonons, so the emission peaks at 0.46 eV. Of that relaxation, 0.04 eV is the correction for the cell's size, mostly for the ions' polarisation beyond it. The motion and its forces are only those within the cell. They relax too little within the cell for the phonons' energy to be told from noise, but by a classical estimate the band is 0.15 eV wide at half its height at 300 K. As it came, that energy is 12 meV, for a Huang–Rhys factor of 7.0, which is only for information. The two states' parabolas cross 0.67 eV up, which is the classical barrier to capture without light. Any error in HSE06's gap passes into these energies. This isn't the light of a transition within Ru's own d or f shells, which wasn't calculated. With so little relaxation the barrier can't be told from noise either. In our tests of an earlier version of this method in GaN, emission peaks were 0.15 to 0.9 eV too low, or 4 to 26% of its gap.", "Where Ru has a partly filled d or f shell, its levels are less sure, since r²SCAN misplaces such a shell. That near the valence-band top, and at so high a charge, (+3/+2) may not lie in the gap at all, given the error of the correction for the cell's size. That near the conduction-band bottom, and at so high a charge, (0/−2) may not lie in the gap at all, given the error of the correction for the cell's size.", "The level (+3/+2) lies inside r²SCAN's own valence band, and would leave the gap if it moved with that edge to HSE06's. The charge +1 is stable by only 0.08 eV, which is within this method's error, so it may not be stable at all.", "The chemical potentials rest on energies at 0 K in r²SCAN+rVV10, by our DFT code, of the elements, the host and any competing phases, each relaxed within its symmetry and searched for lower magnetic states in small cells. Those phases were picked from lists of known and predicted crystals by earlier calculations and learned potentials' estimates, so one may have been missed. Unmeasured cells that seem to be only the host with a little of the guest weren't counted.", "The potentials depend on a compound of which our lists have no measured structure. If it isn't really so stable, the defect would usually cost less."], "on HSE06": ["Our DFT code then relaxed the perfect cell and nine of the defect's structures in HSE06, on the same lattice but without dispersion forces. The perfect cell's atoms moved by up to 0.03 Å, which gained 0.03 eV, and the defect's structures were given the same moves beforehand. The valence-band top and the gap of 0.86 eV are HSE06's by our DFT code for the crystal's own cell, whose atoms were relaxed likewise, but on a k-mesh and with its symmetry kept. That widened the gap by 0.02 eV.", "At each structure's end our DFT code searched for a lower electronic state, with the net spin free. The atoms were held in that search, so it can miss a state that is lower only once they have moved. For the states that count it found none more than 0.03 eV lower.", "At a charge of +1 the defect was also relaxed from the structure and spin that it has in DD-RSH-CAM, which gave no clearly lower state that it holds tightly.", "With r²SCAN+rVV10, VASP also relaxed the states that are stable or nearly so in a larger supercell, of 95 atoms whose images lie 15.2 Å apart, and corrected them likewise. That changed their energies by +0.04 eV at +3, −0.02 eV at +2, −0.05 eV at +1, −0.01 eV at 0, +0.04 eV at −1 and −0.03 eV at −2. In that cell they and the perfect crystal were last relaxed with four k-points in place of one, which by itself changed their energies by up to 0.15 eV. HSE06 wasn't run in that cell, and its energies at those charges are given the same changes. Any other charge takes the change of the nearest one that was repeated.", "As the Fermi level rises through the gap, the defect's charge goes from +2 to +1, then 0, then −2. (+2/+1) lies 0.60 eV above the valence-band top and 0.27 eV below the conduction-band bottom. (+1/0) lies 0.73 eV above the valence-band top and 0.13 eV below the conduction-band bottom. (0/−2) lies 0.81 eV above the valence-band top and 0.06 eV below the conduction-band bottom. It takes more than one electron at once (negative U), and there the charge −1 lies 0.13 eV higher.", "Counting from the valence-band top, the study from r²SCAN+rVV10's energies, in HSE06's gap of 0.84 eV on r²SCAN's structure, has (+3/+2) at 0.00 eV; (+2/+1) at 0.54 eV; (+1/0) at 0.70 eV; (0/−2) at 0.74 eV.", "At a charge of +2, it has 6 Te at 2.73 to 2.80 Å and 1 Bi at 3.00 Å. At a charge of +1, with one unpaired electron and 54% of the atoms' spin on one Ru, it has 6 Te at 2.75 to 2.89 Å and 1 Bi at 2.91 Å. At a charge of 0, with two unpaired electrons and 56% of the atoms' spin on one Ru, it has 6 Te at 2.81 to 2.85 Å and 2 Bi at 3.09 to 3.14 Å. At a charge of −2, it has 4 Te at 2.66 to 2.70 Å and 3 Bi at 2.75 to 2.87 Å.", "The defect's own relaxation in HSE06 gained 0.03 eV at +3, 0.03 eV at +2, 0.02 eV at +1, 0.02 eV at 0, 0.03 eV at −1 and 0.06 eV at −2.", "At a charge of +1 the defect can capture a hole from the valence-band top, which frees 0.60 eV. The atoms then move, by 2.7 amu^½ Å in mass-weighted distance, and give 0.14 eV to phonons, so the emission peaks at 0.46 eV. Of that relaxation, 0.05 eV is the correction for the cell's size, mostly for the ions' polarisation beyond it. The motion and its forces are only those within the cell. By the forces that set off that motion, the phonons' mean energy is 12 meV, and so the Huang–Rhys factor is 11. That makes the band 0.10 eV wide at half its height in the cold, and 0.20 eV at 300 K. The two states' parabolas cross 0.38 eV up, which is the classical barrier to capture without light. Any error in HSE06's gap passes into these energies. Stiff modes rule the phonons' mean energy, so the Huang–Rhys factor is a lower bound. This isn't the light of a transition within Ru's own d or f shells, which wasn't calculated. This hybrid's light, as it's calculated here, wasn't checked against measurement.", "Where Ru has a partly filled d or f shell, its levels are less sure, since its starting structures and spins come from semilocal functionals, and a hybrid too can misplace such a shell. That near the conduction-band bottom, and at so high a charge, (0/−2) may not lie in the gap at all, given the error of the correction for the cell's size.", "The charge +1 is stable by only 0.07 eV, which is within this method's error, so it may not be stable at all."], "on DD-RSH-CAM": ["Our DFT code then relaxed the perfect cell and eight of the defect's structures in DD-RSH-CAM, on the same lattice but without dispersion forces. The perfect cell's atoms hardly moved. The valence-band top and the gap of 0.70 eV are DD-RSH-CAM's by our DFT code for the crystal's own cell, whose atoms were relaxed likewise, but on a k-mesh and with its symmetry kept. That hardly changed the gap. DD-RSH-CAM's share of exact exchange falls from 100% at short range to 4% at long range, which is the inverse of the crystal's electronic permittivity, and is half way between at 0.4 Å.", "At each structure's end our DFT code searched for a lower electronic state, with the net spin free. The atoms were held in that search, so it can miss a state that is lower only once they have moved. For the states that count it found none more than 0.03 eV lower.", "With r²SCAN+rVV10, VASP also relaxed the states that are stable or nearly so in a larger supercell, of 95 atoms whose images lie 15.2 Å apart, and corrected them likewise. That changed their energies by +0.04 eV at +3, −0.02 eV at +2, −0.05 eV at +1, −0.01 eV at 0, +0.04 eV at −1 and −0.03 eV at −2. In that cell they and the perfect crystal were last relaxed with four k-points in place of one, which by itself changed their energies by up to 0.15 eV. DD-RSH-CAM wasn't run in that cell, and its energies at those charges are given the same changes. Any other charge takes the change of the nearest one that was repeated.", "As the Fermi level rises through the gap, the defect's charge goes from +2 to +1, then 0. (+2/+1) lies 0.29 eV above the valence-band top and 0.41 eV below the conduction-band bottom. (+1/0) lies 0.61 eV above the valence-band top and 0.08 eV below the conduction-band bottom. No negative state was found to be stable in the gap (though the crossing (0/−2) lies only 0.10 eV inside the conduction band).", "Counting from the valence-band top, the study from r²SCAN+rVV10's energies, in HSE06's gap of 0.8 eV, has (+3/+2) at 0.00 eV; (+2/+1) at 0.54 eV; (+1/0) at 0.70 eV; (0/−2) at 0.74 eV. That puts (+3/+2) 0.84 eV, (+2/+1) 0.30 eV, (+1/0) 0.15 eV and (0/−2) 0.10 eV below HSE06's conduction-band bottom.", "At a charge of +2, it has 6 Te at 2.73 to 2.80 Å and 1 Bi at 3.01 Å. At a charge of +1, with three unpaired electrons and 73% of the atoms' spin on one Ru, it has 6 Te at 2.84 to 2.89 Å and 2 Bi at 3.37 Å. At a charge of 0, with two unpaired electrons and 68% of the atoms' spin on one Ru, it has 6 Te at 2.83 to 2.89 Å and 2 Bi at 3.04 to 3.10 Å.", "At a charge of −2 it can rearrange, but the best such structure that was found misses being stable by 0.20 eV where it comes nearest: it has 4 Te at 2.65 to 2.69 Å and 3 Bi at 2.77 to 2.89 Å.", "The defect's own relaxation in DD-RSH-CAM gained 0.01 eV at +3, 0.02 eV at +2, 0.05 eV at +1, 0.05 eV at 0, 0.01 eV at −1 and 0.03 eV at −2.", "Where Ru has a partly filled d or f shell, its levels are less sure, since its starting structures and spins come from semilocal functionals, and a hybrid too can misplace such a shell. That near the valence-band top, and at so high a charge, (+2/+1) may not lie in the gap at all, given the error of the correction for the cell's size."]}, "run_times": ["HSE06 single point, with a search for lower states, in our DFT code, 2 runs (50 to 51 atoms): 185 to 1,042 s each on 8 vCPUs (AMD EPYC, Intel Xeon).", "HSE06 relaxation, with a search for lower states, in our DFT code, 10 runs (50 to 51 atoms): 802 to 3,917 s each on 8 vCPUs (AMD EPYC, Intel Xeon).", "HSE06 band edges of the host in our DFT code, 2 runs (5 atoms): 12 to 23 s each on 16 vCPUs (AMD EPYC, Intel Xeon).", "HSE06 relaxation of the host's own cell in our DFT code (5 atoms): 56 s on 8 vCPUs (Intel Xeon).", "DD-RSH-CAM single point, with a search for lower states, in our DFT code (50 atoms): 751 s on 8 vCPUs (Intel Xeon).", "DD-RSH-CAM relaxation, with a search for lower states, in our DFT code, 9 runs (50 to 51 atoms): 378 to 5,888 s each on 8 vCPUs (AMD EPYC, Intel Xeon).", "DD-RSH-CAM band edges of the host in our DFT code (5 atoms): 26 s on 16 vCPUs (Intel Xeon).", "DD-RSH-CAM relaxation of the host's own cell in our DFT code (5 atoms): 15 s on 8 vCPUs (AMD EPYC).", "HSE06 single point of a reference in our DFT code (2 atoms): 35 s on 8 vCPUs (AMD EPYC).", "r²SCAN+rVV10 single point, with a search for lower states, in our DFT code, 6 runs (50 to 51 atoms): 95 to 297 s each on 8 vCPUs (AMD EPYC, Intel Xeon).", "r²SCAN+rVV10 single point of a reference in our DFT code (2 atoms): 4 s on 8 vCPUs (AMD EPYC).", "G₀W₀ of the host in our DFT code (5 atoms): 56 s on 16 vCPUs (Intel Xeon).", "G₀W₀ of a doped supercell in our DFT code (51 atoms): 243 s on 16 vCPUs (Intel Xeon)."]}